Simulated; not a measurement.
{"formula": "TlCuHfS3", "space_group": "Cmcm", "property": "dielectric response", "method": {"name": "r²SCAN perturbation theory, at 0 K", "program": "dft"}, "notes": ["In our tests on crystals that have gaps under 1.5 eV and no Pb or Bi, the electronic permittivity was up to 40% off.", "Our six compounds of Cu had electronic permittivities 15 to 38% too high.", "The indices and the reflectance, at normal incidence, hold well below the gap and above the vibrations, and the polarisability is by Clausius and Mossotti's relation. A single permittivity is a mean over directions, and the single index and the reflectance follow from the mean electronic permittivity. The principal indices are listed lowest first, and the birefringence is their spread.", "Tensors have x along a and y in the plane of a and b, and a Born tensor is that of the atom at its site's listed position, with a row for each direction of the field. An element's sites are numbered in the structure's order.", "The listed frequencies are harmonic, at Γ and transverse, with each degenerate set given once. Stability away from Γ wasn't calculated.", "The values leave out spin–orbit coupling.", "The remaining notes are on the crystal's structure and ground state.", "r²SCAN puts Cu's and Ag's filled d levels too high, so such a compound's gap is typically 0.6 to 1.1 eV too narrow, and can close."], "caution": "Some of these results are doubtful; see the notes after them.", "values": {"static_permittivity": 35.5, "electronic_permittivity": 8.72, "ionic_permittivity": 26.8, "refractive_index": 2.95, "principal_refractive_indices": [2.719, 3.026, 3.1], "birefringence": 0.381, "reflectance_below_the_gap": 0.244, "electronic_polarisability_Å3_per_formula_unit": 22.1, "static_permittivity_tensor": [[36.3, 0, 0], [0, 22.8, 0], [0, 0, 47.4]], "electronic_permittivity_tensor": [[9.16, 0, 0], [0, 7.39, 0], [0, 0, 9.61]], "born_charges_e": [{"site": "Tl", "mean": 2.3, "tensor": [[1.79, 0, 0], [0, 3.21, 0], [0, 0, 1.91]]}, {"site": "Cu", "mean": 0.02, "tensor": [[0.08, 0, 0], [0, 0.26, 0], [0, 0, -0.27]]}, {"site": "Hf", "mean": 5.8, "tensor": [[7.04, 0, 0], [0, 2.98, -0.24], [0, 0.1, 7.36]]}, {"site": "S1", "mean": -2.67, "tensor": [[-1.53, 0, 0], [0, -1.78, 0], [0, 0, -4.72]]}, {"site": "S2", "mean": -2.72, "tensor": [[-3.69, 0, 0], [0, -2.34, 0.19], [0, 0.59, -2.14]]}], "infrared_active_frequencies_cm-1": [31, 36, 57, 70, 71, 84, 103, 134, 145, 204, 246, 256, 256, 267, 297, 315], "permittivity_that_each_adds": [0.14, 0.54, 4.3, 4.41, 1.57, 5.56, 0.04, 0.02, 6.92, 2.37, 0.05, 0.01, 0.64, 0.05, 0.1, 0.05], "other_optical_frequencies_cm-1": [29, 42, 43, 55, 80, 84, 117, 151, 226, 232, 240, 256, 256, 279, 301, 325, 347], "highest_polar_longitudinal_frequency_cm-1": 323}, "structure": {"cell": {"a": 3.704, "b": 14.248, "c": 9.76}, "sites": [["Tl", "4c", 0, 0.2578, 0.25], ["Cu", "4c", 0, 0.5398, 0.25], ["Hf", "4a", 0, 0, 0], ["S", "4c", 0, 0.9409, 0.25], ["S", "8f", 0, 0.3795, 0.5486]], "relaxed_in": "r²SCAN", "starting_structure": "a calculated one from the Materials Project"}, "ground_state": {"method": "r²SCAN", "program": "dft", "energy_above_hull_meV_per_atom": 0, "magnetic_order": "none"}, "notes_on_the_results": {"notes": ["The k-mesh may be coarse for the vibrations. It wasn't refined further, since a small error in their forces would change the static permittivity by under 4%.", "The least direct gap is only 1.07 eV in r²SCAN, whose gaps are usually too narrow, so the electronic permittivity and the figures that grow with it may be too large. In our tests r²SCAN's ε∞ was 7% above measurement in GaAs, but 29% in Cu₂O, whose band edge has d states.", "Of the 26.8 that the ions add to the mean permittivity, 6.92 comes from the vibration at 145 cm⁻¹ (kinetic energy 78% S and 18% Hf), 5.56 from that at 84 cm⁻¹ (40% Hf, 36% Cu and 24% S) and 4.41 from that at 70 cm⁻¹ (64% Hf and 26% S). The lowest vibration that adds 0.1 or more is at 31 cm⁻¹ (59% Tl and 32% Hf), and adds 0.14. The polar vibrations' mean frequency, weighted by what each adds and taken over inverse squares, is 79 cm⁻¹.", "The lowest optical vibration's kinetic energy is 99% Tl, and the highest one's 99% S.", "The structure's symmetry forbids piezoelectricity."], "on_the_method": {"known_error": "In our tests against measurements, in r²SCAN, electronic permittivities over 5, in transition metals' compounds, were typically 16% too high (12 crystals), and static ones from 20 to 40 were 16% off (20, mostly measured at room temperature)."}}, "run_times": {"this_property": ["r²SCAN DFPT Γ-point phonons, permittivity and Born charges with their ground state (12 atoms, 120 k-points, further k-points of its own for the field's response): 3.0 min on 16 vCPUs (Intel Xeon)."]}}